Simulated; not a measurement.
{"formula": "Sr2Cu2SeSF2", "space_group": "P4mm", "property": "large polarons", "method": {"name": "r²SCAN, by Fröhlich's model and Feynman's solution of it, from the band masses, the Born charges and the vibrations at Γ", "program": "dft", "known_error": "In our tests on six simple semiconductors and halides, the electrons' coupling lay within 20% of the value that follows from measurements in five (listed by Devreese, arXiv:cond-mat/0004497) and was half of it in CuCl (whose measured phonon we took from memory), and holes, edges of d or f bands and compounds of Pb, Bi or Po weren't tested."}, "notes": ["Spin–orbit coupling is left out. Where an edge is made of the levels of Se, other than s levels, it can change that carrier's mass severalfold, and the other values change with the mass.", "Masses are in electron masses, at the polar phonons' energy from each band edge, and α is the Fröhlich coupling. The model leaves out short-range forces, which can trap a carrier whatever its α.", "The remaining notes are on the crystal's structure and ground state.", "r²SCAN puts Cu's and Ag's filled d levels too high, so such a compound's gap is typically 0.6 to 1.1 eV too narrow, and can close."], "values": {"electron_frohlich_coupling": 1.41, "electron_polaron_binding_meV": 46, "electron_polaron_mass_m_e": 0.42, "hole_frohlich_coupling": null, "hole_polaron_binding_meV": null, "hole_polaron_mass_m_e": null, "mean_longitudinal_polar_phonon_meV": 32}, "structure": {"cell": {"a": 3.991, "c": 8.773}, "sites": [["Sr", "1a", 0, 0, 0], ["Sr", "1b", 0.5, 0.5, 0.3293], ["Cu", "2c", 0.5, 0, 0.6815], ["Se", "1a", 0, 0, 0.5036], ["S", "1b", 0.5, 0.5, 0.8316], ["F", "2c", 0.5, 0, 0.164]], "relaxed_in": "r²SCAN", "starting_structure": "a calculated one from the Open Quantum Materials Database"}, "ground_state": {"method": "r²SCAN", "program": "dft", "energy_above_hull_meV_per_atom": 2, "magnetic_order": "none"}, "notes_on_the_results": {"notes": ["ε∞ is 5.11 and ε₀ is 12.4, and 1/ε∞ − 1/ε₀, as a mean over directions, is 0.117. The longitudinal polar modes that screen most lie between 19 and 46 meV.", "Electrons, at Γ: the conductivity mass is 0.33, and α uses ⟨√m⟩² = 0.33. Summed over the polar modes, α is 1.41, and with a mean phonon of 32 meV the length √(ħ/2mω) is 18.9 Å. The polaron is bound by 46.3 meV, and its mass is 0.42.", "Holes, at Γ: the conductivity mass is 2.0, and α uses ⟨√m⟩² = 1.9, over 2 bands. Summed over the polar modes, α is 3.49, and with a mean phonon of 33 meV the length √(ħ/2mω) is 7.8 Å. The polaron is bound by 123 meV, and its mass is 36. With the band's anisotropy, the coupling is taken to add to the polaron's mass as α = 7.29 would in a round band. The bands' mixing, which is left out, would make the polaron heavier. By direction and band, the masses run from about 0.35 to 200 or more, so one mass stands for them only roughly. The polaron's mass is unsure, since at so strong a coupling it rises steeply with any error in α, and the carrier may trap itself. None of these numbers for the holes counts as a value, since in some directions their band turns back short of the energy at which its mass is fitted, which can make the conductivity mass several times too light."]}, "run_times": {"this_property": ["r²SCAN DFPT Γ-point phonons, permittivity and Born charges with their ground state (8 atoms, 100 k-points, further k-points of its own for the field's response): 32 s on 16 vCPUs (AMD EPYC).", "r²SCAN single point with band energies (8 atoms, 64 k-points, bands at 49 k-points): 17 s on 4 vCPUs (AMD EPYC).", "Together these used 9.7 vCPU-minutes."]}}